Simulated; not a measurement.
{"formula": "PtGa", "space_group": "P2_13", "property": "Seebeck coefficient against doping and temperature", "of": {"carriers": "electrons"}, "method": {"name": "Boltzmann equation at a constant relaxation time, on HSE06's bands with spin–orbit coupling, as our own script fitted them to its levels and r²SCAN's", "program": "The DFT code and BoltzTraP2 26.3.1", "known_error": "In our tests on five undoped semimetals at 300 K, it had the wrong sign in two, and missed the measured coefficients by 8 to 79 μV/K, while it gave another, Fe₂VAl, a false gap of about 1 eV. In later tests with the DFT code on ScAs and WSi₂, whose bands overlap by over 1 eV, it had the right signs, and missed their small coefficients by up to 7 μV/K. Our only test on a doped crystal whose bands overlap by over 0.1 eV in r²SCAN was Cu₃SbSe₄, which is really a semiconductor, and there it missed measured coefficients by up to 370 μV/K."}, "notes": ["Each mass is that of one parabolic band with as many electrons and the same conductivity or Seebeck coefficient. Those are of the electrons alone, and count the undoped crystal's own among them.", "While one sign of carrier conducts, the coefficient depends on how the relaxation time changes with energy, and not on its length. The second set of values has scattering in proportion to the density of states, which in doped crystals missed measurements by more, nearly always falling short, and sometimes had the wrong sign. Among undoped semimetals it had the measured sign in CoSi, NbP, NbAs, TaAs and ScAs, but on r²SCAN's bands not in Fe₂VAl.", "Doping only moves the Fermi level in the static crystal's bands, which is crude at 10²¹ per cm³. Phonon drag and polarons are left out, and whether the crystal can be so doped or so heated isn't calculated.", "The remaining notes are on the crystal's structure and ground state.", "A real form can lie above another if it is made at high pressure or temperature. DFT can also misrank two forms, as r²SCAN puts rutile above anatase, and hcp Co above bcc."], "caution": "Some of these results are doubtful; see the notes after them.", "values": {"net_doping_per_cm3": [1e+18, 1e+19, 1e+20, 1e+21], "seebeck_coefficient_microvolt_per_K": {"300 K": [19, 19, 19, 13], "600 K": [31, 31, 30, 20], "900 K": [38, 38, 37, 22]}, "seebeck_coefficient_with_scattering_by_density_of_states_microvolt_per_K": {"300 K": [2, 2, 2, -21], "600 K": [-13, -13, -14, -32], "900 K": [-27, -27, -28, -37]}, "conductivity_over_relaxation_time_1e18_per_ohm_m_s": {"300 K": [190, 190, 190, 150], "600 K": [190, 190, 190, 160], "900 K": [200, 190, 190, 170]}, "undoped_seebeck_coefficient_microvolt_per_K": {"300 K": 19, "600 K": 31, "900 K": 38}, "undoped_seebeck_coefficient_with_scattering_by_density_of_states_microvolt_per_K": {"300 K": 2, "600 K": -13, "900 K": -27}, "undoped_conductivity_over_relaxation_time_1e18_per_ohm_m_s": {"300 K": 190, "600 K": 190, "900 K": 200}, "undoped_carriers_of_each_sign_per_cm3": {"300 K": 1.1e+21, "600 K": 1.2e+21, "900 K": 1.2e+21}, "fermi_level_above_the_conduction_band_bottom_eV": {"300 K": [0.85, 0.85, 0.86, 0.95], "600 K": [0.86, 0.86, 0.87, 0.96], "900 K": [0.87, 0.88, 0.88, 0.98]}, "conductivity_mass_in_electron_masses": {"300 K": [0.37, 0.37, 0.38, 0.39], "600 K": [0.38, 0.38, 0.38, 0.39], "900 K": [0.38, 0.38, 0.38, 0.4]}, "seebeck_mass_in_electron_masses": {"300 K": [0.59, 0.59, 0.59, 0.63], "600 K": [0.6, 0.6, 0.6, 0.63], "900 K": [0.61, 0.61, 0.61, 0.64]}, "overlap_of_these_bands_eV": 1.18}, "structure": {"cell": {"a": 4.919}, "sites": [["Pt", "4a", 0.3511, 0.3511, 0.3511], ["Ga", "4a", 0.657, 0.657, 0.657]], "relaxed_in": "r²SCAN", "starting_structure": "a calculated one from the Materials Project"}, "ground_state": {"method": "r²SCAN", "program": "dft", "energy_above_hull_meV_per_atom": 32, "magnetic_order": "none"}, "notes_on_the_results": {"notes": ["The bands are r²SCAN's, corrected by a fit to HSE06's own levels at 36 k-points. Near the edges the fit misses a point that is left out of it by about 4 meV, on average.", "The bands have an overlap of 1.18 eV, against an overlap of 1.05 eV in r²SCAN with spin–orbit coupling. A narrow gap or an overlap can change much with the method, and these results with it. HSE06 was made self-consistent on a thin k-mesh, which can widen a narrow gap by about 0.05 eV.", "Within 0.3 eV of their bottom, the conduction bands have minima at R (one valley, shared by 2 bands). Valleys with a barrier of under 15 meV between them count as one.", "BoltzTraP2 interpolated the bands from 701 k-points that symmetry leaves distinct, and misses further points in and around the overlap by about 6 meV.", "If the real crystal has a gap, even HSE06 may leave it too narrow or closed, since the structure was relaxed without one, which can move the bonds that set it.", "The undoped crystal's own electrons and holes change the coefficient by 10 μV/K or more up to 10²¹ per cm³ at 300 K, up to 10²¹ at 600 K and up to 10²¹ at 900 K, and the second set's often at heavier doping and lower temperature too. Those values, of which some even have their sign reversed, hang on the overlap, and on giving electrons and holes the same relaxation time.", "The undoped values hang on the overlap, and the coefficient above all on the assumption that electrons and holes have the same relaxation time. At 600 and 900 K the two sets disagree even in its sign, so the bands alone don't settle it.", "No doping that was calculated gives the coefficient the carriers' own sign, so they have no power factor.", "The remaining notes are on the crystal's structure and ground state.", "The crystal lies 32 meV per atom above another structure of this formula, one from Alexandria in space group P6_3/mmc."]}, "run_times": {"this_property": ["r²SCAN+SOC single point with band energies, 12 runs (8 atoms, 432 k-points): from 17 s (bands at 35 k-points) to 43 s (bands at 98 k-points) on 16 vCPUs (AMD EPYC), summing to 5.5 min.", "Gaussian-process model of a hybrid's correction to the bands, 3 runs: 2 s each on 4 vCPUs (AMD EPYC), summing to 6 s.", "HSE06+SOC single point with band energies, 2 runs (8 atoms, 32 k-points, light settings): 4.0 min (bands at 12 k-points) and 9.9 min (bands at 18 k-points) on 16 vCPUs (AMD EPYC).", "BoltzTraP2, band interpolation and Boltzmann transport (8 atoms, 14 bands, 701 irreducible k-points): 28 s on 4 vCPUs (AMD EPYC).", "BoltzTraP2, band interpolation and search for valleys (8 atoms, 14 bands, 701 irreducible k-points): 24 s on 4 vCPUs (AMD EPYC).", "Together these used 5.2 vCPU-hours."]}}